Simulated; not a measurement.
{"formula": "Ti5MoMn4", "space_group": "P4/mmm", "property": "Bader charges", "method": {"name": "r²SCAN, with Bader's analysis of the density", "program": "our DFT code", "known_error": "In our tests on over 100 crystals, our DFT code's and VASP's mean charges of an element differed by 0.01 e in the median, and by about 0.3 e at most, in perchlorates, where our DFT code's match a calculation with all the electrons."}, "notes": ["Sites are numbered by element in the order of the structure's list, and are given only where an element's atoms differ by 0.05 e or more.", "A Bader charge is not an oxidation state: in a salt it's usually smaller, and in an alloy it also counts how the atoms share the space.", "Our own script averages the atoms' charges, and gives any maximum of the density on a bond between two like atoms of a non-metal or metalloid to those atoms.", "Electrons between the atoms, as in an electride, count as an atom's unless the density has a maximum there.", "The remaining notes are on the crystal's structure and ground state.", "r²SCAN can give a metal moments that are too large, or that the real one lacks, and can choose the wrong order.", "r²SCAN's large moments on Mn made several metals' volumes over 5% too large in our tests."], "structure": {"cell": {"a": 3.153, "c": 15.162}, "sites": [["Ti", "1a", 0, 0, 0], ["Ti", "2g", 0, 0, 0.197], ["Ti", "2g", 0, 0, 0.4006], ["Mo", "1d", 0.5, 0.5, 0.5], ["Mn", "2h", 0.5, 0.5, 0.0994], ["Mn", "2h", 0.5, 0.5, 0.2932]], "relaxed_in": "r²SCAN", "starting_structure": "a calculated one from the Alexandria database"}, "values": {"mean_charges_e": {"Ti": 1.03, "Mo": -1.29, "Mn": -0.96}, "charges_of_unlike_sites_e": {"Mn1": -1.02, "Mn2": -0.91}, "mean_basin_volumes_Å3": {"Ti": 11.3, "Mo": 21.4, "Mn": 18.2}}, "ground_state": {"method": "r²SCAN", "program": "our DFT code", "energy_above_hull_meV_per_atom": 21, "magnetic_order": "antiferromagnetic"}, "run_times": {"this_property": ["Our DFT code, r²SCAN single point with Bader charges (20 atoms, 288 k-points, spin-polarised): 85 s on 16 vCPUs (AMD EPYC)."]}}